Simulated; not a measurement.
{"formula": "NiNbO4", "space_group": "C2/m", "property": "electric field gradients and quadrupole couplings", "method": {"name": "r²SCAN+U (U = 2.4 eV on Ni)", "program": "our DFT code", "known_error": "In our tests on 74 crystals, none a known magnet or with a U, 83 quadrupole couplings lay typically 10% from the measured ones, but small ones can be far off, and in four salts with nearly degenerate d orbitals Fe's Mössbauer splittings were mostly 1.6 to 3 times too large."}, "notes": ["The gradients are for atoms at rest. Vzz is the tensor's principal value of largest size. A coupling is the size of eQVzz/h, for the isotope's tabulated quadrupole moment Q (Stone, IAEA, INDC(NDS)-0833, 2021). A site's number counts its element's sites in the structure's order.", "The gradient at Ni is less sure than the known error says. In our repeats of gradients over 0.3 × 10²¹ V/m² that passed our other checks, our DFT code's and VASP's sizes differed by over a quarter at 17 of 48 sites of Ni and 12 of 44 of Ir, against 4% of all others.", "The gradients are those of the magnetic state, whose order, uneven filling of the orbitals or slight distortion can give a site a gradient or an asymmetry that the structure's symmetry forbids. Where it makes a site's atoms differ, the largest is given. An NQR line leaves out the hyperfine field of that order, which would split it.", "The remaining notes are on the crystal's structure and ground state.", "r²SCAN+U can choose the wrong magnetic order, or give one to a crystal that really has none."], "caution": "Some of these results are doubtful; see the notes after them.", "values": {"sites": {"Ni": {"Vzz_1e21_V_per_m2": -3.73, "asymmetry": 0.54, "isotope": "61Ni", "quadrupole_coupling_size_MHz": 14.6, "highest_NQR_line_MHz": 7.65}, "Nb": {"Vzz_1e21_V_per_m2": 4.91, "asymmetry": 0.13, "Vzz_axis": "at 74° to its shortest bond (to O)", "isotope": "93Nb", "quadrupole_coupling_size_MHz": 38.0, "highest_NQR_line_MHz": 6.33}, "O1": {"Vzz_1e21_V_per_m2": 4.28, "asymmetry": 0.19, "isotope": "17O", "quadrupole_coupling_size_MHz": 2.65, "highest_NQR_line_MHz": 0.789}, "O2": {"Vzz_1e21_V_per_m2": 5.46, "asymmetry": 0.06, "isotope": "17O", "quadrupole_coupling_size_MHz": 3.38, "highest_NQR_line_MHz": 1.01}, "O3": {"Vzz_1e21_V_per_m2": -7.83, "asymmetry": 0.09, "isotope": "17O", "quadrupole_coupling_size_MHz": 4.85, "highest_NQR_line_MHz": 1.45}, "O4": {"Vzz_1e21_V_per_m2": -6.0, "asymmetry": 0.03, "isotope": "17O", "quadrupole_coupling_size_MHz": 3.72, "highest_NQR_line_MHz": 1.11}}}, "structure": {"cell": {"a": 12.49, "b": 3.823, "c": 6.468, "beta": 108.92}, "sites": [["Ni", "4i", 0.2034, 0, 0.3257], ["Nb", "4i", 0.1037, 0, 0.7317], ["O", "4i", 0.0534, 0, 0.3634], ["O", "4i", 0.1425, 0, 0.0244], ["O", "4i", 0.2617, 0, 0.6369], ["O", "4i", 0.3619, 0, 0.2992]], "relaxed_in": "r²SCAN+U (U = 2.4 eV on Ni)", "starting_structure": "a calculated one from the Alexandria database"}, "ground_state": {"method": "r²SCAN+U", "program": "our DFT code", "energy_above_hull_meV_per_atom": 105, "magnetic_order": "ferromagnetic"}, "notes_on_the_results": {"notes": ["By Löwdin's projections, Nb's d orbitals hold 3.06 electrons, and dxy + dx²−y² − (dxz + dyz)/2 − dz² is +0.06, with z along the axis of Vzz. These counts move charge from anions to cations, so they compare only between sites with like neighbours, and to about 0.03 electron. A positive imbalance makes Vzz more positive, but uneven p orbitals, which aren't counted, often outweigh it.", "At Ni, O1, O2, O3 and O4, a coarser mesh of k-points may change the gradient by up to a quarter, or by 0.04 × 10²¹ V/m² where it is small.", "The remaining notes are on the crystal's structure and ground state.", "The electrons with a U may settle in several states, and this is the lowest that a search found in this cell.", "The crystal comes out as a metal with its U, which suits insulators: a U favours moments, and an order of charges or orbitals that would open a gap can be missed."]}, "run_times": {"this_property": ["Our DFT code, r²SCAN+U single point with electric field gradients, 2 runs (12 atoms, spin-polarised): 56 s (640 k-points) and 1.8 min (1,440 k-points) on 16 vCPUs (AMD EPYC).", "Our DFT code, r²SCAN+U single point (12 atoms, 640 k-points, spin-polarised): 76 s on 16 vCPUs (AMD EPYC).", "Together these used 64 vCPU-minutes."]}}